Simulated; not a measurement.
{"formula": "La4NiSb", "space_group": "P2_1/m", "property": "electric field gradients and quadrupole couplings", "method": {"name": "r²SCAN", "program": "our DFT code", "known_error": "These runs use our DFT code's usual PAW data, as the ground state did."}, "notes": ["The gradients are for atoms at rest. Vzz is the tensor's principal value of largest size. A coupling is the size of eQVzz/h, for the isotope's tabulated quadrupole moment Q (Stone, IAEA, INDC(NDS)-0833, 2021). A site's number counts its element's sites in the structure's order.", "Spin–orbit coupling is left out, which can move the gradients at and beside Sb. In our tests it moved some heavy elements' by next to nothing, and Bi's in Bi₂Se₃ by over half.", "At La1, La2, La3 and Ni, a coarser mesh of k-points may change the gradient by up to a quarter, or by 0.04 × 10²¹ V/m² where it is small.", "The gradients are those of the magnetic state, whose order, uneven filling of the orbitals or slight distortion can give a site a gradient or an asymmetry that the structure's symmetry forbids. Where it makes a site's atoms differ, the largest is given. An NQR line leaves out the hyperfine field of that order, which would split it."], "caution": "The crystal's structure or ground state is in some doubt; see the notes after the results.", "values": {"sites": {"La1": {"Vzz_1e21_V_per_m2": -13.2, "asymmetry": 0.39, "isotope": "139La", "quadrupole_coupling_size_MHz": 65.9, "highest_NQR_line_MHz": 13.9}, "La2": {"Vzz_1e21_V_per_m2": -8.9, "asymmetry": 0.09, "isotope": "139La", "quadrupole_coupling_size_MHz": 44.3, "highest_NQR_line_MHz": 9.49}, "La3": {"Vzz_1e21_V_per_m2": 11.5, "asymmetry": 0.56, "isotope": "139La", "quadrupole_coupling_size_MHz": 57.5, "highest_NQR_line_MHz": 11.9}, "Ni": {"Vzz_1e21_V_per_m2": 5.78, "asymmetry": 0.7, "isotope": "61Ni", "quadrupole_coupling_size_MHz": 22.7, "highest_NQR_line_MHz": 12.2}, "Sb": {"Vzz_1e21_V_per_m2": -8.37, "asymmetry": 0.22, "Vzz_axis": "at 32° to its shortest bond (to La)", "isotope": "121Sb", "quadrupole_coupling_size_MHz": 110, "highest_NQR_line_MHz": 32.7}}}, "structure": {"cell": {"a": 6.594, "b": 7.091, "c": 8.266, "beta": 93.88}, "sites": [["La", "2e", 0.0669, 0.25, 0.0766], ["La", "2e", 0.8518, 0.25, 0.6173], ["La", "4f", 0.4021, 0.5013, 0.7884], ["Ni", "2e", 0.6627, 0.25, 0.9367], ["Sb", "2e", 0.2957, 0.25, 0.4475]], "relaxed_in": "r²SCAN", "starting_structure": "a calculated one from the Alexandria database"}, "ground_state": {"method": "r²SCAN", "program": "our DFT code", "energy_above_hull_meV_per_atom": 70, "magnetic_order": "antiferromagnetic"}, "notes_on_the_results": {"notes": ["The gradient at Ni is less sure than the known error says. In our repeats of gradients over 0.3 × 10²¹ V/m² that passed our other checks, our DFT code's and VASP's sizes differed by over a quarter at 17 of 48 sites of Ni, against 4% of the sites of most other elements.", "The remaining notes are on the crystal's structure and ground state.", "DFT often gives a metal weak moments that the real one lacks, so this one's may not be real."]}, "run_times": {"this_property": ["Our DFT code, r²SCAN single point with electric field gradients (12 atoms, 504 k-points, spin-polarised): 8.1 min on 16 vCPUs (Intel Xeon).", "Our DFT code, r²SCAN single point with electric field gradients on a coarser k-mesh as a check (12 atoms, 252 k-points, spin-polarised): 6.0 min on 16 vCPUs (Intel Xeon).", "Together these used 3.8 vCPU-hours."]}}